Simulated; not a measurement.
{"formula": "CaRh2IrC", "space_group": "P4/mmm", "property": "orbital make-up of the electronic states", "method": {"name": "r²SCAN, with Löwdin's projections of the states", "program": "our DFT code", "known_error": "In our tests on 61 crystals, our DFT code and VASP agreed within 0.05 eV on a centre and 1 point on a share nine times in ten, but another choice of orbitals often changes a share by 10 to 60% of itself, and typically moves a centre by 0.1 eV, or by 0.3 for an early metal's d and 0.7 for a metal's p."}, "notes": ["Our DFT code projects the states on free atoms' orbitals, made orthogonal by Löwdin's method, and our own script averages over energy, so counts and shares are approximate.", "A shell's centre is the mean energy of the middle 80% of its filled states, over all its element's atoms, and its marks are the means around their 10% and 90% points. Its count includes its share of the bonds, so a formally empty shell has one too.", "Energies are from the Fermi level, and states are counted down to −12 eV, or −17 for C 2p. A shell may have gaps between its marks, so its centre is a mean and needn't be a level. Weight in a distant band can pull a mark far out, and the centre too.", "Densities of states are of both spins, and are converged to about 5%, except beside narrow peaks and in dips. Those at the Fermi level are averaged over about 0.1 eV, so beside a steep edge they take in its tail.", "The rest of the states lies in shells that aren't named, such as most elements' outer s, or in no orbital, as between the atoms. Most metals' empty p shells aren't projected on, so their neighbours' counts and shares take in part of that weight.", "The empty d shell of Ca is projected on for the shares, and not for the counts.", "The d shell of Ca is wide enough to take in part of the neighbours' states, so its weight at the Fermi level can be too high.", "These states are calculated without spin–orbit coupling, which would split Ir 5d."], "caution": "The crystal's structure or ground state is in some doubt; see the notes after the results.", "values": {"filled_shells": {"Rh 4d": {"electrons_per_atom": 8.3, "centre_eV": -2.48, "lower_mark_eV": -5.0, "upper_mark_eV": -0.8}, "Ir 5d": {"electrons_per_atom": 7.9, "centre_eV": -2.86, "lower_mark_eV": -5.8, "upper_mark_eV": -0.9}, "C 2p": {"electrons_per_atom": 3.3, "centre_eV": -5.86, "lower_mark_eV": -7.7, "upper_mark_eV": -2.7}}, "states_at_the_fermi_level_per_eV_per_atom": 0.68, "mean_states_per_eV_per_atom_in_ranges_from_the_fermi_level": {"−1.5 to 0 eV": 0.92, "−0.3 to 0 eV": 0.64, "0 to 0.3 eV": 0.57, "0 to 1.5 eV": 0.42}, "shares_at_the_fermi_level_percent": {"Rh 4d": 68, "Ir 5d": 22, "Ca 3d": 3, "C 2p": 2, "the rest": 5}, "states_at_the_fermi_level_per_eV_per_atom_of_its_element": {"Ca 3d": 0.087, "Rh 4d": 1.16, "Ir 5d": 0.76, "C 2p": 0.058}}, "structure": {"cell": {"a": 4.185, "c": 4.061}, "sites": [["Ca", "1a", 0, 0, 0], ["Rh", "2e", 0, 0.5, 0.5], ["Ir", "1c", 0.5, 0.5, 0], ["C", "1d", 0.5, 0.5, 0.5]], "relaxed_in": "r²SCAN", "starting_structure": "a calculated one from the Alexandria database"}, "ground_state": {"method": "r²SCAN", "program": "our DFT code", "energy_above_hull_meV_per_atom": 84, "magnetic_order": "ferromagnetic", "kind_of_order_is_decided_in_this_method": false}, "notes_on_the_results": {"notes": ["Within 1.5 eV of the Fermi level the density of states, per eV and atom and averaged over about 0.1 eV, is highest (1.63) at −1.25 eV. Within 1.5 eV of the Fermi level it is lowest (0.10) at +0.45 eV.", "The remaining notes are on the crystal's structure and ground state.", "The magnetic order is undecided, since the lowest states are too close to rank with confidence. DFT often gives a metal weak moments that the real one lacks, so this one's may not be real."]}, "run_times": {"this_property": ["Our DFT code, r²SCAN single point with density of states, 4 runs (5 atoms, 16×16×16 k-mesh for the density of states, spin-polarised): from 22 s (9×9×9 k-mesh) to 59 s (13×13×13 k-mesh) on 16 vCPUs (Intel Xeon), summing to 2.5 min.", "Of these, the runs added for the analysis of the shells (methods run: r²SCAN) used 17 vCPU-minutes.", "Of these, the runs added for the analysis of the Fermi level (methods run: r²SCAN) used 23 vCPU-minutes.", "A calculation may also rest on runs that weren't added for it."]}}